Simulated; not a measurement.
{"step": "Zr(CH2)* → Zr* + CH2*", "face": "ZrSi₂(021)", "about": "Part of a network of reactions for the thermal atomic layer deposition of ZrSi2 on itself. The slab was cut from the crystal at rev-vdW-DF2's lattice (a = 3.698, b = 14.789, c = 3.674 Å), and is 8.9 Å thick, with its lowest 56% of atoms held and Si outermost. In rev-vdW-DF2 it had the lowest surface energy, by only 2.8%, of 36 endings of 9 low-index faces that aren't polar, each in its smallest cell, at chemical potentials midway between those of the film's equilibria with its two neighbouring solids. In rev-vdW-DF2's tests of this slab with Cl, CO and an adatom, a finer k-mesh than the energies' moved an energy of adsorption by up to 0.02 eV (1.3%), a wider cell (where the site was the same) by 0.03 eV (2.3%), and more held layers by 0.10 eV (7.1%), where the percentages are of those energies' mean size. By rev-vdW-DF2's static energies this ending would take up more Si even at the film's Si-poor limit, so a lone fragment here binds to a face that would probably be partly covered.", "method": "Plane-wave PAW DFT in our DFT code. rev-vdW-DF2 made the structures and vibrations, from starts that learned potentials proposed, and r²SCAN+rVV10, optB88-vdW and RPBE are single points on those structures. optB88-vdW is close kin to rev-vdW-DF2, so their agreement shows little, and RPBE has no dispersion, so it binds large fragments too weakly. A star marks what is adsorbed. Each fragment is alone in its cell on a clean face, where a film that grows is crowded and rough. Energies are electronic, with no zero-point energy unless they say so. The slab is Zr18Si36, with its lowest 30 atoms held, in a cell of 0.92 nm² by 25 Å, with a dipole correction. Its k-mesh is 2×2 shifted for structures and 3×3 for energies, which are extrapolated from a Gaussian smearing of 0.2 eV. Each energy had a search for lower electronic states. rev-vdW-DF2's also tested for a magnet, and the other methods have spin only where it found one. Wavenumbers are with the slab held still, so by the reduced mass the stretch of a bond to one of its atoms is too low, by up to about half where that atom is much the lighter. Reactants and products are each at their lowest found, and apart, from runs that aren't among those timed here. Atoms count as bonded within 1.22 times the sum of their covalent radii plus 0.1 Å, and hollows of different stacking aren't told apart.", "search": "The learned potential PET-MAD began 18 scans and 40 guesses with the bonds half made, and refined the lowest, which it also tried at 24 other places. Another learned potential climbed from 32 copies of the lowest tops. DFT tried 2 of the lowest paths, and a lower one may exist. Moves between sites and conformers are taken to be faster than the step. One calculator jumped between all these structures, which is the likely cause of any warning on its trajectory's energy.", "known_errors": ["Against 15 barriers of small molecules on Ru, Rh, Ir and NiAl, derived from measurements (three are those of functionals that match molecular beams, one of them RPBE), the mean absolute error was 0.41 eV (46% of the mean size) in rev-vdW-DF2, 0.50 (55%) in r²SCAN+rVV10, 0.35 (39%) in optB88-vdW and 0.16 (18%) in RPBE. On average rev-vdW-DF2 put the 7 from the gas 0.56 eV (77%) too low, the 5 splittings on the surface 0.29 eV (31%) too low and the 3 recombinations 0.28 eV (22%) too high. In rev-vdW-DF2, 29 differences between them of over 0.2 eV (0.87 on average) were 58% off, and 86% had the right sign. So rev-vdW-DF2 missed our pass mark (0.2 eV and 25%, with differences under 50% off and 85% right in sign). RPBE met it. Trends between faces are barely tested. No measured case had a halogen, a precursor or a large ligand, or was on Mo or a silicide.", "In all 26 whole reactions that were checked against tabulated enthalpies (of metal halides, carbonyls and RuO₄), all four methods put the way from the gaseous precursor to the film too far uphill, by a mean 1.6 to 1.9 eV a molecule (47% to 57% of the mean size). Their spread doesn't show this error, and how it's shared among the steps is unknown.", "A random 162 steps were searched again on PET-MAD alone, about three times as hard and from another seed. In rev-vdW-DF2 its top was over 0.1 eV lower (about 14% of a typical barrier) in 24, and that much higher in 11. Only 10 of the lower ones were converged saddles that lead to the products, and those were at most 0.5 eV lower.", "As a test of the program alone, VASP made r²SCAN+rVV10 single points on the same structures for 1099 steps of smaller fragments without spin. Its barriers differed from our DFT code's by a mean 0.004 eV (0.6% of their mean size), and by at most 0.03."], "outcome": "The top is a saddle that was converged on DFT's forces, with a negative curvature along its mode. DFT relaxations from its two sides gave the structures before and after it. Those could stop at 0.05 eV/Å, so either may be a shelf and no true minimum.", "top_above_the_reactants_eV": {"rev-vdW-DF2": 0.83, "r²SCAN+rVV10": 0.94, "optB88-vdW": 0.79, "RPBE": 0.73, "range": "0.21 eV, 26% of their mean size (0.15 eV without RPBE)"}, "reaction_energy_eV": {"rev-vdW-DF2": -0.04, "r²SCAN+rVV10": -0.05, "optB88-vdW": -0.11, "RPBE": -0.18, "range": "0.14 eV, of values near zero (0.07 eV without RPBE)", "signs": "agree"}, "rates": {"about": "By transition-state theory, at kT/h over the highest in free energy of the top and the two sides, with no tunnelling, diffusion or count of equivalent paths. Where two fragments meet, a constant is per site, and is to be multiplied by both coverages. The adsorbate's atoms vibrate harmonically on a rigid slab, with imaginary modes and those under 50 cm⁻¹ raised to that, which understates the entropy of what is loosely bound.", "°C": [200, 300, 400], "forward": {"rev-vdW-DF2_zero_point_change_to_the_top_eV": -0.01, "rev-vdW-DF2_prefactor_over_the_top_at_300_°C_per_s": "9.4e+12", "log10_rate_constant_per_s": {"rev-vdW-DF2": [4.2, 5.8, 6.9], "r²SCAN+rVV10": [3.0, 4.8, 6.0], "optB88-vdW": [4.6, 6.1, 7.1], "RPBE": [5.3, 6.6, 7.6], "range": [2.3, 1.8, 1.6], "range_without_RPBE": [1.6, 1.3, 1.1]}}, "backward": {"rev-vdW-DF2_zero_point_change_to_the_top_eV": -0.04, "rev-vdW-DF2_prefactor_over_the_top_at_300_°C_per_s": "5.5e+12", "log10_rate_constant_per_s": {"rev-vdW-DF2": [3.9, 5.4, 6.5], "r²SCAN+rVV10": [2.6, 4.4, 5.7], "optB88-vdW": [3.5, 5.2, 6.3], "RPBE": [3.5, 5.1, 6.3], "range": [1.3, 1.0, 0.8], "range_without_RPBE": [1.3, 1.0, 0.8]}}}, "in_rev-vdW-DF2": {"apart": {"Zr(CH2)*": "Zr to 3 Si and 3 Zr; C to 1 Si and 2 Zr; H to 1 Zr", "Zr*": "Zr to 4 Si and 3 Zr", "CH2*": "C to 1 Si and 1 Zr"}, "along_the_path": {"before": {"eV_against_the_top_on_the_structures_mesh": -0.62, "parting_Zr1–C2_Å": 2.35, "bonded": "Zr to 4 Si and 3 Zr; C to 1 Si and 1 Zr"}, "top": {"eV_against_the_top_on_the_structures_mesh": 0.0, "parting_Zr1–C2_Å": 3.06, "bonded": "Zr to 4 Si and 3 Zr; C to 2 Si and 1 Zr"}, "after": {"eV_against_the_top_on_the_structures_mesh": -0.28, "parting_Zr1–C2_Å": 3.97, "bonded": "Zr to 4 Si and 3 Zr; C to 2 Si and 2 Zr; H to 1 Zr"}}, "at_the_top": {"bonds_to_the_slab_Å": {"Zr1–Si(s)": [2.62, 2.62, 2.75, 2.96], "Zr1–Zr(s)": [2.99, 2.99, 3.83], "C2–Si(s)": [1.93, 2.36], "C2–Zr(s)": [2.51]}, "own_bonds_Å": {"C2–H3": 1.1, "C2–H4": 1.13}, "bader_charge_e": -0.06, "bader_charges_e": {"Zr1": 1.03, "C2": -1.11, "H3": 0.06, "H4": -0.05}, "work_function_eV": {"clean": 4.95, "with_it": 3.9}, "d_band_centre_of_the_bonded_atoms_when_clean_eV": 1.3, "largest_move_of_a_slab_atom_Å": 0.32, "wavenumbers_cm-1": "179i 135 168 171 223 380 451 736 797 1313 2662 2971", "structure_Å": "Zr1 0.00 0.00 0.67; C2 -3.04 0.17 0.94; H3 -3.84 0.44 1.66; H4 -2.36 -0.50 1.53; Si(s) 0.50 -0.33 -2.01; Zr(s) 2.78 -1.84 -1.22; Zr(s) -0.03 2.35 -1.18; Zr(s) -2.19 -0.85 -1.18; Si(s) 0.09 -2.40 -0.36; Si(s) 2.27 0.83 -0.32; Si(s) -2.31 1.77 0.16; Si(s) -4.62 -1.33 0.04"}}, "run_times": ["a search for a fragment's poses with the learned potential PET-MAD (58 atoms): 118 s on 16 vCPUs (AMD EPYC).", "a search for a step's saddles with the learned potential PET-MAD (58 atoms): 385 s on 16 vCPUs (Intel Xeon).", "rev-vdW-DF2 search for a saddle and its ends in our DFT code, with the learned potential PET-MAD choosing the steps (58 atoms): 451 s on 16 vCPUs (Intel Xeon).", "rev-vdW-DF2 relaxation of a slab in our DFT code (54 atoms): 18 s on 16 vCPUs (AMD EPYC).", "rev-vdW-DF2 single point on a slab in our DFT code, with a search for lower electronic states, 3 runs (54 to 58 atoms): 11 to 148 s each on 16 vCPUs (AMD EPYC).", "r²SCAN+rVV10 single point on a slab in our DFT code, with a search for lower electronic states, 2 runs (54 to 58 atoms): 64 to 105 s each on 16 vCPUs (AMD EPYC, Intel Xeon).", "optB88-vdW single point on a slab in our DFT code, with a search for lower electronic states, 2 runs (54 to 58 atoms): 35 to 50 s each on 16 vCPUs (Intel Xeon).", "RPBE single point on a slab in our DFT code, with a search for lower electronic states, 2 runs (54 to 58 atoms): 16 to 29 s each on 16 vCPUs (AMD EPYC, Intel Xeon).", "searches for saddles and their ends with a learned potential, and not DFT (58 atoms): 27 s on one shared H100.", "rev-vdW-DF2 force constants of an adsorbate by finite differences in our DFT code (58 atoms): 272 s on 16 vCPUs (AMD EPYC)."]}